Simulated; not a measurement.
{"title": "On fluorinated wurtzite ZnO(10-10), with 11.9 F per nm², one Zn atom takes 2 NMe₃", "sort": "ligand addition", "process": "A model of a step in thermal atomic layer etching. Materials and reagents are varied systematically, so this pair needn't be a known or workable etch.", "surface": "fluorinated wurtzite ZnO(10-10), with 11.9 F per nm². The reacting atom is one of the top Zn atoms, chosen for its bonds to F. It starts with 4 F and 1 O as neighbours, of which no F is terminal.", "notation": "Each energy is that of its equation's right side less the left, so it's negative where energy is released. What isn't in square brackets is a gas. NMe₃ is trimethylamine.", "series": [{"series": "On fluorides and fluorinated surfaces, a metal atom takes 2 NMe₃", "what_changes": "the surface", "here": "fluorinated wurtzite ZnO(10-10), with 11.9 F per nm²"}, {"series": "On fluorinated wurtzite ZnO(10-10), with 11.9 F per nm², one Zn atom takes 2 of a neutral base", "what_changes": "the ligand", "here": "NMe₃"}, {"series": "On fluorinated wurtzite ZnO(10-10), with 11.9 F per nm², one Zn atom takes one NMe₃ after another", "what_changes": "their number", "here": 2}], "method": {"slab": "The slab was cut from the bulk crystal, with 4 bilayers, of which the lowest 2 are held. Some of the top layer's O were each exchanged for two F, at places that were sought with the learned potential PET-MAD and ranked in r²SCAN+rVV10. That layer is an oxyfluoride, with about a quarter of the F below the surface. Its back has the same ending, which is held too. For this record DFT relaxed all but the 72 held atoms of the slab's 144 (Zn₆₄O₄₈F₃₂), in a periodic cell of 12.23 by 12.23 Å at 116° (1.34 nm²) that is 32.5 Å high.", "dft": "Plane-wave PAW DFT in our DFT code, with a cutoff of 570 eV (around which the plane waves fade out), the Γ point alone, Gaussian smearing of 0.02 eV and a dipole correction. Each gas is one molecule in a box, at the same cutoff. Structures were converged on r²SCAN+rVV10's own forces, to 0.03 eV/Å unless a doubt says otherwise, by our optimiser, in which a learned potential only chooses the next point. Each energy is then a single point with a search for lower electronic states, magnetic ones included. The values in HSE06-D3(BJ), rev-vdW-DF2, RPBE and ωB97M-V are such single points on r²SCAN+rVV10's structures, and not those methods' own minima or saddles. RPBE has no dispersion term, so can put a state that dispersion binds, as it does a large adsorbed molecule, far too high.", "search": "Each changed surface was searched with the potential PET-MAD-S 1.6, learned from r²SCAN without spin, with D3(BJ) added, in 144 to 624 relaxations from random starts, short hot dynamics, ligands placed anew and hops of anions. Only forms in which every ligand is whole and bonded to the reacting atom, and no other metal atom has moved by over 1.6 Å, were counted. Those counts include a deeper search, from new starts and with more moves of anions, for the surface with 2 NMe₃ on its Zn atom and the surface without its Zn atom and 2 F. The vacancy was also searched without the limit on moves, which gained 0.1 eV at most. More starts were then made from these states' forms and their relatives' (with other ligands, or more or fewer, on this slab or a like one), and most were first relaxed and ranked with a second learned potential. Such a start led DFT to the given form of [the surface with 1 NMe₃ on its Zn atom]. This record's counts and times leave out that ranking, and the starts that weren't kept. Molecules' shapes and spins were searched with the learned potential OrbMol-v2. DFT relaxed the lowest one or few of each, and its own lowest is given. A lower form may exist."}, "known_errors": ["This sort of step hasn't been checked against measurements on surfaces.", "A search with twice the effort and another seed led DFT to a form of one of the changed surfaces over 0.1 eV lower in 11 of 46 repeated cases (by up to 1.33 eV). Those repeats were made without any deeper search. On halides, slabs with 1.5 to 2.1 times the atoms changed 12 cases' energies by 0.076 eV on average (2.1% of their mean size), and by at most 0.22. VASP, on the same structures and where it found the same total moments, changed 26 cases' energies by 0.035 eV on average (1.3% of their mean size), and by at most 0.18. A finer k-mesh changed 24 cases' energies by 0.007 eV on average (0.2% of their mean size), and by at most 0.08.", "With two or more ligands on the atom, one search alone can miss a far lower form. ", "Molecules and crystals passed our check of the changes between like cases, against measured or tabulated enthalpies, which include the vibrations that these energies lack. r²SCAN+rVV10's mean errors, with their shares of the enthalpies' mean size, were 0.17 eV (5%) for 19 sublimations of halides, 0.10 eV (9%) for 13 gaseous dimers and adducts, 0.31 eV (33%) for 9 gas reactions that each exchange two to four F for Cl (half of it from InF₃ alone) and 0.33 eV (35%) for 4 reactions that form gaseous acetylacetonates. In the first two groups its values mostly lie above the enthalpies. On r²SCAN+rVV10's structures the four shares were 4, 8, 50 and 52% in HSE06-D3(BJ); 11, 10, 39 and 46% in rev-vdW-DF2; 43, 42, 41 and 53% in RPBE; 4, 5, 35 and 24% in ωB97M-V.", "Energies are electronic ones, extrapolated to no smearing, with no zero-point, thermal or entropy terms and no spin–orbit coupling. They hold for this slab and coverage, and the slab's size wasn't varied for this case.", "These are differences between minima. No barrier was calculated, nor any decomposition of the ligands, and each gas is the one written molecule, though some would condense or form larger ones."], "values": [{"quantity": "energy to take up the last ligand", "definition": "[the surface with 1 NMe₃ on its Zn atom] + NMe₃ → [the surface with 2 NMe₃ on its Zn atom]", "eV": {"r²SCAN+rVV10": -0.79, "HSE06-D3(BJ)": -0.65, "rev-vdW-DF2": -0.65, "RPBE": 0.48, "ωB97M-V": -0.77}, "agreement": "The 4 methods with dispersion agree on the sign, and span 0.14 eV, or 18% of r²SCAN+rVV10's value. RPBE, without dispersion, has the opposite sign to r²SCAN+rVV10."}, {"quantity": "energy for the atom to leave with its ligands", "definition": "[the surface with 2 NMe₃ on its Zn atom] → [the surface without its Zn atom and 2 F] + ZnF₂(NMe₃)₂", "eV": {"r²SCAN+rVV10": 3.19, "HSE06-D3(BJ)": 2.75, "rev-vdW-DF2": 2.42, "RPBE": 0.09, "ωB97M-V": 3.14}, "agreement": "The 4 methods with dispersion agree on the sign, and span 0.77 eV, or 24% of r²SCAN+rVV10's value. RPBE, without dispersion, has the same sign as r²SCAN+rVV10."}, {"quantity": "energy for the atom to leave as its plain halide", "definition": "[the starting surface] → [the surface without its Zn atom and 2 F] + ZnF₂", "eV": {"r²SCAN+rVV10": 2.76, "HSE06-D3(BJ)": 2.6, "rev-vdW-DF2": 2.21, "RPBE": 1.41, "ωB97M-V": 2.68}, "agreement": "The 4 methods with dispersion agree on the sign, and span 0.55 eV, or 20% of r²SCAN+rVV10's value. RPBE, without dispersion, has the same sign as r²SCAN+rVV10."}, {"quantity": "energy of the whole removal from this site", "definition": "[the starting surface] + 2 NMe₃ → [the surface without its Zn atom and 2 F] + ZnF₂(NMe₃)₂", "eV": {"r²SCAN+rVV10": 0.54, "HSE06-D3(BJ)": 0.61, "rev-vdW-DF2": 0.37, "RPBE": 0.37, "ωB97M-V": 0.55}, "agreement": "The 4 methods with dispersion agree on the sign, and span 0.24 eV, or 44% of r²SCAN+rVV10's value. RPBE, without dispersion, has the same sign as r²SCAN+rVV10."}], "notes": ["With 1 NMe₃, 1 of the surface's own O has changed site. That state's energy includes this, on which the methods can differ much.", "With 1 NMe₃, the Zn atom has moved 4.7 Å from its site, and is already partly removed.", "In the search for the surface with 2 NMe₃ on its Zn atom, the learned potential met a form 0.94 eV below its own lowest, in which a ligand was no longer bonded to the reacting atom, and which DFT didn't calculate. That form was passed over, so the state may be metastable.", "With 2 NMe₃, 1 of the surface's own O has changed site. That state's energy includes this, on which the methods can differ much.", "With 2 NMe₃, the Zn atom has moved 3.8 Å from its site, and is already partly removed.", "Around the vacancy, 1 of the surface's own O has changed site. That state's energy includes this, on which the methods can differ much."], "states": {"about": "All of these are r²SCAN+rVV10's, unless a key names another method. An atom's number is its place in the cell, and a bonded neighbour is any atom within about 1.3 times the sum of the covalent radii. A slab's gap and edges are those of the whole thin slab at its k-points, surface states and underside included, so they aren't the material's own. Where a molecule has no bound empty level, its LUMO is a state of its box. The dipole is the whole cell's, and is positive where its positive end is on top. Numbers differ from state to state. Positions are those of the reacting atom, its ligands and their bonded neighbours, or of the atoms around a vacancy, with the vacuum along +z.", "each": [{"state": "the starting surface", "formula": "Zn₆₄O₄₈F₃₂", "bonded_neighbours_Å": {"Zn131": "F139 1.92, F144 1.94, F122 2.08, F107 2.23, O117 2.01"}, "bonds_that_tie_it_to_the_surface_Å": {"Zn131": [1.92, 1.94, 2.01, 2.08, 2.23]}, "bader_charges_e": {"Zn131": 1.46}, "gap_eV": {"r²SCAN+rVV10": 1.79, "HSE06-D3(BJ)": 3.08}, "band_edges_from_the_vacuum_eV": {"r²SCAN+rVV10": {"highest_filled": -7.93, "lowest_empty": -6.14}, "HSE06-D3(BJ)": {"highest_filled": -8.88, "lowest_empty": -5.8}}, "dipole_e_Å": -0.04, "positions_Å": "F107 -1.09 4.79 15.83; O117 0.61 7.13 16.27; F122 1.87 4.48 16.88; Zn131 0.19 5.58 17.47; F139 -0.90 4.21 18.26; F144 0.99 6.71 18.82"}, {"state": "the surface with 1 NMe₃ on its Zn atom", "formula": "Zn₆₄C₃H₉NO₄₈F₃₂", "other_starts_relaxed_by_dft_lie_higher_by_eV": [0.6, 0.63, 0.66, 0.76], "bonded_neighbours_Å": {"Zn131": "O126 1.92, N145 1.97, F144 1.98, F138 2.05"}, "bonds_that_tie_it_to_the_surface_Å": {"Zn131": [1.92, 1.98, 2.05]}, "ligands'_bonds_to_metal_atoms_Å": ["NMe₃: N145–Zn131 1.97"], "rise_from_its_starting_place_Å": 1.28, "bader_charges_e": {"Zn131": 1.33, "N145": -1.07, "sum over the ligands": 0.23}, "gap_eV": {"r²SCAN+rVV10": 1.83, "HSE06-D3(BJ)": 3.12}, "dipole_e_Å": 1.41}, {"state": "the surface with 2 NMe₃ on its Zn atom", "formula": "Zn₆₄C₆H₁₈N₂O₄₈F₃₂", "other_starts_relaxed_by_dft_lie_higher_by_eV": [0.12, 0.18, 0.32, 0.33, 0.34, 0.74], "bonded_neighbours_Å": {"Zn131": "F143 1.98, F107 2.16, O126 2.07, N145 2.09, N158 2.17"}, "bonds_that_tie_it_to_the_surface_Å": {"Zn131": [1.98, 2.07, 2.16]}, "ligands'_bonds_to_metal_atoms_Å": ["NMe₃: N145–Zn131 2.09", "NMe₃: N158–Zn131 2.17"], "rise_from_its_starting_place_Å": 1.58, "bader_charges_e": {"Zn131": 1.33, "N145": -1.06, "N158": -1.05, "sum over the ligands": 0.33}, "gap_eV": {"r²SCAN+rVV10": 1.83, "HSE06-D3(BJ)": 3.13}, "band_edges_from_the_vacuum_eV": {"r²SCAN+rVV10": {"highest_filled": -5.78, "lowest_empty": -3.95}, "HSE06-D3(BJ)": {"highest_filled": -6.68, "lowest_empty": -3.55}}, "dipole_e_Å": 1.6, "positions_Å": "F107 -2.92 9.29 18.74; O126 -0.76 9.91 17.25; Zn131 -0.82 8.89 19.05; F143 1.04 8.26 18.84; N145 -0.28 10.27 20.53; C146 0.54 9.69 21.62; C147 -1.47 10.92 21.12; C148 0.57 11.29 19.86; H149 -0.06 9.02 22.23; H150 0.92 10.50 22.25; H151 1.38 9.15 21.18; H152 -2.10 10.16 21.59; H153 -1.16 11.65 21.88; H154 -2.03 11.43 20.34; H155 0.84 12.07 20.58; H156 0.01 11.75 19.05; H157 1.47 10.80 19.50; N158 -1.20 6.84 19.66; C159 -0.55 5.88 18.73; C160 -2.62 6.49 19.80; C161 -0.56 6.65 20.98; H162 -0.77 4.86 19.06; H163 -0.93 6.01 17.72; H164 0.52 6.04 18.72; H165 -2.72 5.50 20.27; H166 -3.14 7.24 20.40; H167 -3.09 6.43 18.83; H168 -0.63 5.60 21.27; H169 -1.08 7.26 21.72; H170 0.49 6.95 20.92"}, {"state": "NMe₃", "formula": "C₃H₉N", "bader_charges_e": {"N1": -1.03}}, {"state": "the surface without its Zn atom and 2 F", "formula": "Zn₆₃O₄₈F₃₀", "other_starts_relaxed_by_dft_lie_higher_by_eV": [0.12, 0.54, 0.57], "bonded_neighbours_Å": {"F141": "Zn113 2.04, Zn101 2.05, Zn132 2.16", "F122": "Zn110 1.92, Zn115 1.98", "Zn113": "O126 1.84, O97 1.94, F124 1.99, F141 2.04", "Zn112": "O127 1.84, O95 1.94, F124 1.99, F106 2.04", "Zn101": "O99 1.93, O79 1.94, O76 1.96, F141 2.05", "Zn135": "O128 1.86, O120 1.96, F139 1.93, F106 2.23", "Zn91": "O78 1.94, O96 1.94, O76 1.95, F106 2.04", "O117": "Zn90 1.93, Zn109 1.94, Zn132 1.97, Zn130 2.05"}, "gap_eV": {"r²SCAN+rVV10": 1.8, "HSE06-D3(BJ)": 3.09}, "dipole_e_Å": 0.03, "positions_Å": "Zn91 -0.54 4.08 14.19; Zn101 1.22 6.85 14.25; Zn112 -2.98 5.39 16.13; Zn113 -1.09 8.41 16.19; O117 2.30 10.07 16.04; F122 2.46 4.15 17.10; Zn135 -1.55 2.36 17.23; F141 0.70 7.43 16.14"}, {"state": "ZnF₂(NMe₃)₂", "formula": "ZnC₆H₁₈N₂F₂", "other_starts_relaxed_by_dft_lie_higher_by_eV": [0.0], "bonded_neighbours_Å": {"Zn1": "F2 1.83, F3 1.83, N17 2.10, N4 2.10"}, "bader_charges_e": {"Zn1": 1.33, "F2": -0.79, "F3": -0.79, "N4": -1.07, "N17": -1.07}, "homo_lumo_gap_eV": {"r²SCAN+rVV10": 5.44, "HSE06-D3(BJ)": 6.22}, "positions_Å": "Zn1 8.86 9.14 8.92; F2 7.88 8.34 7.59; F3 9.09 10.80 9.66; N4 10.80 8.79 8.20; C5 10.84 9.70 7.05; C6 10.97 7.40 7.75; C7 11.83 9.17 9.18; H8 11.81 9.64 6.54; H9 10.05 9.43 6.36; H10 10.68 10.72 7.40; H11 11.93 7.28 7.22; H12 10.97 6.74 8.61; H13 10.14 7.14 7.09; H14 12.83 9.15 8.73; H15 11.81 8.47 10.02; H16 11.60 10.17 9.55; N17 8.11 8.10 10.59; C18 8.01 6.66 10.34; C19 6.77 8.68 10.71; C20 8.89 8.38 11.80; H21 7.51 6.50 9.39; H22 7.46 6.16 11.15; H23 9.01 6.23 10.28; H24 6.22 8.24 11.56; H25 6.86 9.76 10.85; H26 6.22 8.49 9.79; H27 9.87 7.93 11.72; H28 9.01 9.46 11.90; H29 8.39 7.98 12.70"}, {"state": "ZnF₂", "formula": "ZnF₂", "bonded_neighbours_Å": {"Zn1": "F3 1.71, F2 1.71"}, "bader_charges_e": {"Zn1": 1.36, "F3": -0.68}}]}, "run_times": ["r²SCAN+rVV10 relaxation in our DFT code, with the learned potential PET-MAD choosing the steps, 20 runs (141 to 170 atoms): 41 to 489 s each on 16 vCPUs (AMD EPYC, AMD EPYC 9755, Intel Xeon, Intel Xeon 6975P-C).", "r²SCAN+rVV10 single point in our DFT code, with a search for lower electronic states, 20 runs (141 to 170 atoms): 67 to 342 s each on 16 vCPUs (AMD EPYC, AMD EPYC 9755, Intel Xeon, Intel Xeon 6975P-C).", "search for low forms with the learned potential PET-MAD and D3(BJ), 8 runs (141 to 170 atoms): 1,635 to 4,819 s each on 16 vCPUs (AMD EPYC, Intel Xeon).", "search for low forms with the learned potential PET-MAD and D3(BJ) (144 atoms): 1,918 s on 32 vCPUs (AMD EPYC).", "rev-vdW-DF2 single point in our DFT code, with a search for lower electronic states, 5 runs (141 to 170 atoms): 48 to 149 s each on 16 vCPUs (AMD EPYC, AMD EPYC 9755, Intel Xeon 6975P-C).", "RPBE single point in our DFT code, with a search for lower electronic states, 5 runs (141 to 170 atoms): 33 to 242 s each on 16 vCPUs (AMD EPYC, AMD EPYC 9755, AMD EPYC 9R45, Intel Xeon).", "HSE06-D3(BJ) single point in our DFT code, with a search for lower electronic states (144 atoms): 15 s on one H200.", "ωB97M-V single point in our DFT code, with a search for lower electronic states (144 atoms): 29 s on one H200.", "HSE06-D3(BJ) single point in our DFT code, with a search for lower electronic states, 2 runs (157 to 170 atoms): 20 to 43 s each on one H100.", "ωB97M-V single point in our DFT code, with a search for lower electronic states, 2 runs (157 to 170 atoms): 38 to 40 s each on one H100.", "search for a molecule's low forms with the learned potential OrbMol-v2, 3 runs (3 to 29 atoms): 10 to 87 s each on 8 vCPUs (AMD EPYC, Intel Xeon).", "r²SCAN+rVV10 relaxation of a molecule in our DFT code, with the learned potential OrbMol-v2 choosing the steps, 4 runs (3 to 29 atoms): 16 to 78 s each on 16 vCPUs (AMD EPYC).", "r²SCAN+rVV10 single point of a molecule in our DFT code, with a search for lower electronic states, 2 runs (3 to 13 atoms): 30 to 40 s each on 8 vCPUs (AMD EPYC).", "rev-vdW-DF2 single point of a molecule in our DFT code, with a search for lower electronic states, 2 runs (3 to 13 atoms): 16 to 22 s each on 8 vCPUs (AMD EPYC).", "RPBE single point of a molecule in our DFT code, with a search for lower electronic states, 2 runs (3 to 13 atoms): 10 to 11 s each on 8 vCPUs (AMD EPYC).", "HSE06-D3(BJ) single point of a molecule in our DFT code, with a search for lower electronic states, 2 runs (3 to 13 atoms): 22 to 30 s each on 8 vCPUs (AMD EPYC).", "ωB97M-V single point of a molecule in our DFT code, with a search for lower electronic states, 2 runs (3 to 13 atoms): 60 to 89 s each on 8 vCPUs (AMD EPYC).", "HSE06-D3(BJ) single point in our DFT code, with a search for lower electronic states, 2 runs (141 atoms): 345 to 509 s each on 16 vCPUs (AMD EPYC, Intel Xeon).", "ωB97M-V single point in our DFT code, with a search for lower electronic states, 2 runs (141 atoms): 937 to 1,202 s each on 16 vCPUs (AMD EPYC).", "r²SCAN+rVV10 single point of a molecule in our DFT code, with a search for lower electronic states, 2 runs (29 atoms): 120 s each on 16 vCPUs (Intel Xeon).", "rev-vdW-DF2 single point of a molecule in our DFT code, with a search for lower electronic states (29 atoms): 42 s on 16 vCPUs (AMD EPYC).", "RPBE single point of a molecule in our DFT code, with a search for lower electronic states (29 atoms): 39 s on 16 vCPUs (AMD EPYC).", "HSE06-D3(BJ) single point of a molecule in our DFT code, with a search for lower electronic states (29 atoms): 52 s on 16 vCPUs (AMD EPYC).", "ωB97M-V single point of a molecule in our DFT code, with a search for lower electronic states (29 atoms): 201 s on 16 vCPUs (Intel Xeon)."]}